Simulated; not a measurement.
{"material": "amorphous Hf₄₈Al₃₀Zr₂₂ oxide", "family": "amorphous high-κ oxides", "design": {"base": "Hf", "second": "Zr", "second_percent": 22, "third": "Al", "third_percent": 30, "fourth": null, "fourth_percent": 0, "nitrogen": 0}, "nominal_atomic_percent": {"Al": 10.53, "Hf": 16.84, "O": 64.91, "Zr": 7.72}, "method": "One cell of this glass, which learned potentials quenched from the melt and DFT then relaxed. One cell's values scatter about the glass's. Springs kept the hot anions from pairing. So fast a quench leaves more disorder than a real glass has, and the composition may really crystallise or unmix. VASP then calculated the cells in r²SCAN+rVV10 at one k-point, without spin. A cell counts as relaxed if no force is over 0.15 eV/Å. A learned potential proposes how the ions follow a strain or a field, and directions in which it slides are pinned. That can leave one cell's modulus a fifth too high. The moduli are Voigt's averages, an upper bound. Neighbours are counted within 1.32 times the cation's usual distance to its three nearest anions, and their means are over the cations. The mean bond length averages each kind of bond's median. The formation energy is from the elements' crystals and molecules, whose runs had their own cutoff and k-meshes, with no correction. The electrons' responses are plain r²SCAN's. The spectrum is of independent electrons on a finer mesh, with the empty bands raised by HSE06's shift. Tauc's line is fitted where α is 30,000 to 200,000 per cm, and no gap is given where it ends well below the cells' lowest transitions. The index is at 633 nm, from ε∞ in a finite field, with that spectrum's dispersion.", "check_against_measurements": {"summary": "Against measurements on dense films and bulk glasses of oxides and oxynitrides, this method's mean error, and its root-mean-square error in a change, were: density 1% low and 5% (45 cases); Young's modulus 18% low and 21% (29 cases); index 1% high and 3% (34 cases); dielectric constant κ 3% low and 37% (76 cases); Tauc gap 13% low and 23% (31 cases, and 1 with no value). Over amorphous materials of all sorts, they were 1% high and 2% for 50 bond lengths, and 1% high and 13% for 53 coordination numbers. No formation energy or thermal conductivity was compared.", "properties": {"density": {"bar": "met", "least_change_taken_as_resolved": "12%"}, "Young's modulus": {"bar": "missed, with an error in a change of 21% (23% among films), against a bar of 11% and 64% for predicting no change", "least_change_taken_as_resolved": "26%"}, "refractive index": {"bar": "missed, with an error in a change of 4.1% among films, against a bar of 3.5% and 19% for predicting no change", "least_change_taken_as_resolved": "7%"}, "dielectric constant κ": {"bar": "missed, with an error in a change of 37% (45% among films), against a bar of 15% and 90% for predicting no change", "least_change_taken_as_resolved": "57%"}, "Tauc gap": {"bar": "missed, with an error in a change of 23%, against a bar of 9% and 39% for predicting no change", "least_change_taken_as_resolved": "26%"}, "mean bond length": {"bar": "missed, with an error in a change of 2.7% among films, against a bar of 2% and 22% for predicting no change", "least_change_taken_as_resolved": "4%"}, "mean coordination number": {"bar": "missed, with an error in a change of 13% (15% among films), against a bar of 10% and 69% for predicting no change", "least_change_taken_as_resolved": "17%"}}}, "atoms_in_the_cell": {"Al": 10, "Hf": 17, "O": 63, "Zr": 7}, "density_g_per_cm3": 7.243, "youngs_modulus_gpa": 132.692, "mean_coordination": 5.941, "mean_bond_length_angstrom": 2.051, "formation_energy_ev_per_atom": -3.553, "bulk_modulus_gpa": 134.553, "shear_modulus_gpa": 49.674, "failures": [], "structure_from_the_learned_potential": {"cubic_cell_side_angstrom": 10.447, "positions_angstrom": {"Al": [[9.393, 4.728, 1.879], [6.681, 7.149, 7.242], [9.222, 2.569, 10.068], [3.706, 1.242, 2.957], [4.632, 4.81, 7.322], [1.274, 4.534, 6.232], [3.741, 2.928, 5.323], [2.627, 0.112, 6.08], [9.513, 1.812, 2.736], [1.479, 3.444, 2.957]], "Hf": [[1.476, 9.488, 3.54], [3.198, 7.56, 6.446], [8.097, 9.749, 9.378], [0.939, 4.674, 9.536], [6.387, 6.067, 4.332], [5.126, 7.711, 0.855], [8.695, 4.756, 7.034], [6.275, 3.329, 2.155], [3.096, 5.83, 3.595], [1.245, 0.623, 1.054], [4.268, 0.182, 0.131], [8.315, 9.126, 5.012], [2.513, 2.122, 8.342], [3.738, 4.796, 0.642], [8.136, 7.745, 2.073], [6.969, 5.373, 9.933], [6.394, 2.364, 9.189]], "O": [[3.981, 9.474, 6.699], [3.481, 1.689, 6.542], [7.176, 5.71, 6.164], [4.874, 6.604, 7.332], [9.897, 1.536, 0.983], [0.002, 6.653, 10.038], [2.757, 0.531, 4.346], [8.209, 3.79, 9.028], [10.021, 5.002, 5.398], [7.668, 9.426, 3.14], [2.875, 4.261, 7.324], [0.375, 2.592, 8.972], [4.575, 4.609, 2.585], [5.128, 1.541, 1.751], [1.949, 7.598, 7.915], [6.264, 7.08, 2.579], [8.26, 6.943, 4.055], [6.612, 8.218, 5.774], [8.431, 9.521, 0.861], [0.342, 0.704, 3.17], [1.854, 4.932, 2.071], [9.904, 6.4, 2.223], [8.548, 1.24, 8.868], [1.428, 0.514, 7.354], [7.918, 6.347, 8.361], [8.397, 2.908, 6.31], [7.682, 4.847, 1.436], [6.915, 4.149, 3.941], [4.436, 6.73, 4.723], [1.916, 6.124, 5.484], [10.035, 8.75, 3.894], [6.646, 0.308, 5.118], [5.876, 4.233, 8.377], [10.042, 4.08, 0.412], [5.544, 3.735, 0.29], [9.159, 0.131, 6.029], [1.651, 7.333, 3.307], [6.824, 8.835, 8.102], [4.185, 8.816, 9.935], [0.215, 5.258, 7.738], [7.183, 7.348, 0.262], [1.932, 8.911, 5.435], [2.316, 0.674, 9.886], [9.585, 7.649, 6.271], [4.419, 1.706, 9.12], [2.345, 2.209, 2.112], [7.763, 1.824, 3.158], [9.88, 9.282, 8.748], [5.476, 9.533, 1.64], [3.516, 6.854, 1.768], [6.33, 0.325, 10.003], [2.617, 3.533, 9.943], [3.01, 10.287, 1.968], [2.412, 3.845, 4.459], [6.28, 1.603, 7.237], [4.801, 2.176, 4.093], [2.345, 6.003, 10.169], [10.126, 3.471, 2.986], [5.076, 3.965, 5.827], [5.049, 6.041, 10.138], [7.525, 2.269, 0.642], [0.929, 9.052, 1.352], [0.797, 2.845, 6.439]], "Zr": [[6.998, 0.343, 1.72], [0.029, 7.53, 8.151], [1.318, 7.074, 1.164], [6.717, 2.394, 5.28], [5.848, 10.113, 6.801], [10.055, 1.446, 7.194], [10.374, 6.808, 4.561]]}}, "structure_relaxed_by_dft": {"cubic_cell_side_angstrom": 10.431, "positions_angstrom": {"Al": [[9.385, 4.731, 1.883], [6.665, 7.139, 7.23], [9.208, 2.57, 10.062], [3.698, 1.243, 2.95], [4.62, 4.796, 7.317], [1.265, 4.53, 6.222], [3.723, 2.905, 5.312], [2.611, 0.098, 6.077], [9.494, 1.813, 2.742], [1.474, 3.438, 2.949]], "Hf": [[1.487, 9.476, 3.526], [3.183, 7.541, 6.45], [8.062, 9.733, 9.38], [0.942, 4.667, 9.517], [6.388, 6.086, 4.321], [5.128, 7.695, 0.849], [8.682, 4.745, 7.006], [6.273, 3.33, 2.149], [3.102, 5.819, 3.588], [1.227, 0.617, 1.047], [4.257, 0.18, 0.136], [8.306, 9.107, 5.007], [2.519, 2.106, 8.344], [3.745, 4.778, 0.636], [8.145, 7.744, 2.063], [6.981, 5.374, 9.91], [6.39, 2.366, 9.177]], "O": [[3.96, 9.448, 6.69], [3.474, 1.674, 6.538], [7.157, 5.701, 6.154], [4.866, 6.591, 7.331], [9.88, 1.545, 0.99], [0.007, 6.621, 10.023], [2.754, 0.53, 4.344], [8.21, 3.791, 9.016], [10.002, 5.006, 5.38], [7.637, 9.404, 3.141], [2.855, 4.257, 7.325], [0.377, 2.591, 8.96], [4.568, 4.597, 2.576], [5.112, 1.546, 1.742], [1.912, 7.56, 7.901], [6.269, 7.071, 2.552], [8.253, 6.949, 4.044], [6.596, 8.205, 5.759], [8.423, 9.523, 0.875], [0.343, 0.708, 3.163], [1.847, 4.931, 2.071], [9.901, 6.396, 2.224], [8.535, 1.239, 8.867], [1.417, 0.504, 7.35], [7.933, 6.355, 8.339], [8.383, 2.903, 6.296], [7.677, 4.857, 1.435], [6.898, 4.157, 3.936], [4.433, 6.72, 4.722], [1.916, 6.105, 5.465], [10.019, 8.737, 3.867], [6.631, 0.31, 5.103], [5.888, 4.235, 8.354], [10.028, 4.075, 0.418], [5.547, 3.721, 0.276], [9.144, 0.125, 6.029], [1.674, 7.334, 3.295], [6.806, 8.819, 8.086], [4.186, 8.8, 9.907], [0.212, 5.248, 7.719], [7.196, 7.368, 0.235], [1.917, 8.884, 5.426], [2.314, 0.669, 9.874], [9.555, 7.65, 6.252], [4.419, 1.69, 9.1], [2.345, 2.208, 2.1], [7.744, 1.83, 3.158], [9.856, 9.272, 8.76], [5.437, 9.516, 1.658], [3.52, 6.836, 1.758], [6.325, 0.323, 10.009], [2.621, 3.516, 9.933], [2.992, 10.274, 1.968], [2.408, 3.83, 4.45], [6.276, 1.594, 7.233], [4.792, 2.165, 4.082], [2.36, 5.985, 10.147], [10.11, 3.471, 2.98], [5.054, 3.937, 5.83], [5.065, 6.024, 10.129], [7.52, 2.272, 0.643], [0.93, 9.034, 1.345], [0.78, 2.843, 6.411]], "Zr": [[6.968, 0.335, 1.746], [10.418, 7.515, 8.14], [1.334, 7.056, 1.161], [6.699, 2.394, 5.279], [5.825, 10.098, 6.783], [10.033, 1.449, 7.194], [10.375, 6.809, 4.54]]}}, "run_times": ["melt and quench on the learned potential PET-MAD-S 1.6 (with VASP's single points, to correct its pressure), 6 runs (97 to 102 atoms): 5,324 to 8,437 s each on 4 vCPUs (AMD EPYC).", "r²SCAN+rVV10 relaxation in VASP, 6 runs (97 to 102 atoms): 214 to 647 s each on 16 vCPUs (AMD EPYC, Intel Xeon).", "r²SCAN response to a field in VASP, 4 runs (100 to 102 atoms): 773 to 2,454 s each on 16 vCPUs (AMD EPYC, Intel Xeon).", "r²SCAN+rVV10 force constants in VASP, 4 runs (100 to 102 atoms): 571 to 814 s each on 16 vCPUs (AMD EPYC).", "r²SCAN+rVV10 elastic constants in VASP, 6 runs (97 to 102 atoms): 908 to 1,195 s each on 16 vCPUs (AMD EPYC).", "HSE06 levels in VASP, 4 runs (100 to 102 atoms): 206 to 351 s each on 16 vCPUs (AMD EPYC, Intel Xeon).", "r²SCAN optical spectrum in VASP, 4 runs (100 to 102 atoms): 564 to 1,121 s each on 16 vCPUs (AMD EPYC)."]}